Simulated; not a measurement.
{"material": "I4/mmm In(101) on Fm-3m Fe₃Al(100)", "family": "joints between two conductors", "design": {"substrate": "Fe3Al", "film": "In", "fit": 1}, "method": "One abrupt interface between two stoichiometric slabs in vacuum, at 0 K, with the film strained to the substrate. Indices are on the axes of each space group's standard setting. Each crystal was relaxed beforehand in r²SCAN+rVV10 in VASP. The learned potential PET-MAD ranked its faces and endings, and with D3 chose the arrangement, and but for magnetic metals and some other magnets set the film's thinning and inner displacements and each slab's far face, which DFT holds as they are. r²SCAN+rVV10 in our DFT code (PAW, 480 eV, dipole correction) relaxed up to 6 Å on each side of the interface, and the same atoms of each slab alone, for up to three pairs of endings. The values are those of the pair with the highest work of separation less the cost of its two cuts, which is the potential's less what the bare slabs gain in DFT.", "check_against_measurements": {"summary": "The works were compared with published values for 30 pairs. The 6 pairs of solid elements, whose values rest on estimated surface energies, were 0.27 J/m² off (root mean square), but the 24 of a metal on a carbide, nitride or boride, mostly measured as liquid drops and then raised by 28% (the median by which the solid metals' calculated surface energies exceed their liquids' measured surface tensions), were 1.3 J/m² too high on average, and their differences hardly beat predicting none (1.15 against 1.26 J/m²). The work functions of 41 faces, nearly all of elements, were 0.31 eV off, and 0.11 eV too low on average. Works between other compounds, and the distance, are unchecked. About a fifth of the library was added after this comparison: most of its magnets, ordered alloys and semimetals, every crystal of over 24 atoms, and those with Pr, Nd or a noble gas.", "properties": {"work of separation": {"bar": "missed, with an error in a change of 1.18 J/m², against a bar of 0.45 and 1.44 for predicting no change", "least_change_taken_as_resolved": "1.45 J/m²"}, "contact potential": {"bar": "missed, with an error in a change of 0.41 eV, against a bar of 0.30 and 0.82 for predicting no change", "least_change_taken_as_resolved": "0.45 eV"}}}, "warnings": ["r²SCAN often makes a magnetic metal's moments too large, as it may Fe₃Al's.", "Nothing tests how far the two crystals would react in time, or whether this interface could be grown. Other faces, endings or oxygen contents can give very different values."], "caution": "Some of these results are doubtful; see the notes after them.", "substrate": {"formula": "Fe3Al", "space_group": "Fm-3m", "face": "(100)", "cells_in_the_ending": 1, "outer_planes_before_relaxing": "Fe₂, FeAl at 1.4 Å, Fe₂ at 2.9 Å", "on_the_relaxed_bare_face": "each element's outermost atom lies at a depth of 0.0 Å for Fe and 1.5 Å for Al", "bare_work_function_eV": 4.08}, "film": {"formula": "In", "space_group": "I4/mmm", "face": "(101)", "cells_in_the_ending": 1, "outer_planes_before_relaxing": "In, In at 2.7 Å", "note": "The lattice lengths are the unstrained crystal's, and the bare levels the strained film's.", "bare_work_function_eV": 3.93}, "fit": "5 cells of In(101) on 3 of Fe₃Al(100), with [1-3-1] along [001], in 49.7 Å² and 73 atoms; the film is strained by +3.9% and +0.3% in the plane and −3.4% along its normal", "values": {"work_of_separation_J_per_m2": 2.59, "shortest_distance_across_A": 2.64, "contact_potential_eV": -0.15}, "standard_errors": {}, "definitions": {"work_of_separation_J_per_m2": "The energy to part the interface into two relaxed slabs, with the film still strained.", "shortest_distance_across_A": "The shortest distance between an atom of the substrate and one of the film.", "contact_potential_eV": "The film's work function less the substrate's, on the bare faces that join."}, "search": ["the learned potential PET-MAD, with D3's dispersion, relaxed 32 placings of 2 pairs of endings, and has a work of separation of 3.29 J/m² for this one", "Fe₃Al ends, before relaxing and in one cell of its face, in Fe₂, FeAl at 1.4 Å, Fe₂ at 2.9 Å", "the potential has no spin, and was given Cr in place of Fe", "in the search, magnetic Fe₃Al kept its bulk's structure throughout"], "other_endings": ["in the same DFT with Fe₃Al ending in FeAl, Fe₂ at 1.4 Å, FeAl at 2.9 Å, which ranks 0.88 J/m² behind: contact potential +0.11 eV and work of separation 1.66 J/m², with a bare work function of 3.82 eV for Fe₃Al and In–Fe nearest across (its joined cell's furthest atom, of In, moved 0.96 Å)"], "bonding": "shortest distance across 2.64 Å (In–Fe, the film's atom first); contacts within 1.17 times their covalent radii and 0.7 Å of both atoms' shortest: In–Fe 42.3 per nm² at 2.64–3.01 Å", "magnetism": ["bulk Fe₃Al is ferromagnetic, with 2.6 µB on Fe and 7.3 µB for each formula unit, which came lowest from 10 collinear starts in VASP's r²SCAN before it was relaxed, by 131 meV for each magnetic atom; longer and non-collinear orders weren't tried, and the real crystal's may differ", "in our DFT code's spheres, which differ from VASP's, its magnetic atoms nearest the interface have 2.7 to 2.8 µB on Fe, against 3.1 µB on Fe at the bare face; inside the slab they have 2.6 to 2.7 µB on Fe", "with spins started as in the bulk, the joined cell has 90.6 µB, and its parts 93.1"], "moments_of_the_structures_atoms_bohr_magnetons": [3.0, -0.1, 2.53, 2.53, 2.6, -0.11, 2.66, 2.65, 2.63, -0.11, 2.58, 2.59, 2.62, -0.12, 2.76, 2.74, 3.0, -0.1, 2.53, 2.54, 2.61, -0.11, 2.61, 2.66, 2.64, -0.11, 2.59, 2.66, 2.72, -0.12, 2.72, 2.73, 3.0, -0.1, 2.54, 2.53, 2.61, -0.11, 2.65, 2.61, 2.65, -0.11, 2.66, 2.6, 2.76, -0.12, 2.71, 2.71, 0.01, 0.0, 0.0, 0.01, -0.02, 0.0, 0.0, 0.01, 0.0, -0.04, 0.0, 0.0, 0.0, 0.0, -0.05, 0.01, 0.01, 0.0, 0.01, -0.03, 0.01, 0.01, 0.0, 0.0, -0.03], "structure": {"cell_A": [[4.069, 4.069, 0.0], [-8.138, 4.069, 0.0], [0.0, 0.0, 35.84]], "symbols": "Fe Al Fe Fe Fe Al Fe Fe Fe Al Fe Fe Fe Al Fe Fe Fe Al Fe Fe Fe Al Fe Fe Fe Al Fe Fe Fe Al Fe Fe Fe Al Fe Fe Fe Al Fe Fe Fe Al Fe Fe Fe Al Fe Fe In In In In In In In In In In In In In In In In In In In In In In In In In", "substrate_atoms": 48, "positions_from_the_learned_potential_A": [[-4.07, 4.07, 6.73], [-2.03, 6.1, 6.73], [-2.03, 4.07, 8.17], [-4.07, 6.1, 8.17], [-2.03, 6.1, 9.61], [-4.07, 4.07, 9.61], [-4.07, 6.1, 11.05], [-2.03, 4.07, 11.05], [-4.07, 4.07, 12.49], [-2.03, 6.1, 12.49], [-2.03, 4.07, 13.93], [-4.07, 6.1, 13.93], [-2.03, 6.1, 15.36], [-4.07, 4.07, 15.36], [-4.07, 6.1, 16.8], [-2.03, 4.07, 16.8], [0.0, 0.0, 6.73], [-6.1, 6.1, 6.73], [-6.1, 4.07, 8.17], [-0.0, 2.03, 8.17], [2.03, 2.03, 9.61], [-8.14, 4.07, 9.61], [0.0, 2.03, 11.05], [-6.1, 4.07, 11.05], [0.0, 0.0, 12.49], [-6.1, 6.1, 12.49], [-6.1, 4.07, 13.93], [0.0, 2.03, 13.93], [2.03, 2.03, 15.36], [0.0, 0.0, 15.36], [0.0, 2.03, 16.8], [-6.1, 4.07, 16.8], [0.0, 4.07, 6.73], [-2.03, 2.03, 6.73], [2.03, 4.07, 8.17], [-0.0, 6.1, 8.17], [-2.03, 2.03, 9.61], [0.0, 4.07, 9.61], [0.0, 6.1, 11.05], [2.03, 4.07, 11.05], [0.0, 4.07, 12.49], [-2.03, 2.03, 12.49], [2.03, 4.07, 13.93], [-4.07, 2.03, 13.93], [-2.03, 2.03, 15.36], [0.0, 4.07, 15.36], [0.0, 6.1, 16.8], [2.03, 4.07, 16.8], [-2.11, 1.14, 29.11], [-2.68, 3.03, 26.46], [-0.8, 2.5, 23.92], [1.78, 5.07, 21.46], [0.06, 4.01, 18.77], [-4.55, 3.58, 29.11], [-5.12, 5.47, 26.46], [-3.24, 4.94, 23.92], [-4.64, 3.51, 21.05], [-2.03, 6.11, 18.7], [-1.3, 4.39, 29.11], [-1.86, 6.28, 26.46], [0.01, 5.75, 23.92], [-1.51, 4.28, 21.36], [-2.2, 2.21, 18.74], [1.15, 1.95, 29.11], [0.58, 3.84, 26.46], [2.45, 3.31, 23.92], [0.97, 1.79, 21.45], [-0.06, 0.07, 18.76], [-3.74, 6.84, 29.11], [-0.24, 0.59, 26.46], [-6.5, 4.13, 23.92], [-3.88, 6.65, 21.35], [-5.93, 5.94, 18.74]], "relaxed_positions_A": [[-4.07, 4.07, 6.73], [-2.03, 6.1, 6.73], [-2.03, 4.07, 8.17], [-4.07, 6.1, 8.17], [-2.03, 6.1, 9.61], [-4.07, 4.07, 9.61], [-4.07, 6.1, 11.05], [-2.03, 4.07, 11.05], [-4.07, 4.07, 12.52], [-2.02, 6.1, 12.52], [-2.03, 4.02, 13.96], [-4.09, 6.13, 13.94], [-2.04, 6.11, 15.27], [-4.07, 4.08, 15.41], [-3.86, 6.08, 16.96], [-2.07, 4.34, 16.96], [0.0, 0.0, 6.73], [-6.1, 6.1, 6.73], [-6.1, 4.07, 8.17], [0.0, 2.03, 8.17], [2.03, 2.03, 9.61], [-8.14, 4.07, 9.61], [0.0, 2.03, 11.05], [-6.1, 4.07, 11.05], [-0.01, 0.01, 12.52], [-6.13, 6.13, 12.51], [-6.12, 4.09, 13.95], [-0.0, 2.03, 14.02], [2.08, 1.99, 15.44], [0.01, -0.0, 15.46], [0.12, 2.1, 16.96], [-6.06, 3.87, 16.94], [0.0, 4.07, 6.73], [-2.03, 2.03, 6.73], [2.03, 4.07, 8.17], [0.0, 6.1, 8.17], [-2.03, 2.03, 9.61], [0.0, 4.07, 9.61], [0.0, 6.1, 11.05], [2.03, 4.07, 11.05], [0.01, 4.06, 12.53], [-2.01, 2.01, 12.51], [2.04, 4.07, 14.03], [-4.02, 2.03, 13.97], [-2.04, 2.04, 15.52], [-0.03, 4.09, 15.44], [-0.25, 6.13, 16.94], [1.97, 3.93, 16.95], [-2.01, 1.24, 29.37], [-2.58, 3.12, 26.72], [-0.7, 2.6, 24.17], [1.8, 5.14, 21.5], [0.08, 3.99, 18.96], [-4.45, 3.68, 29.37], [-5.02, 5.57, 26.72], [-3.14, 5.04, 24.17], [-4.65, 3.55, 21.49], [-1.97, 6.18, 19.07], [-1.19, 4.49, 29.37], [-1.76, 6.38, 26.72], [0.11, 5.85, 24.17], [-1.51, 4.2, 21.53], [-2.21, 2.2, 18.52], [1.25, 2.05, 29.37], [0.68, 3.94, 26.72], [2.56, 3.41, 24.17], [1.02, 1.85, 21.55], [-0.09, 0.09, 18.84], [-3.64, 6.93, 29.37], [-0.13, 0.68, 26.72], [-6.4, 4.22, 24.17], [-3.93, 6.72, 21.54], [-5.81, 5.79, 18.76]], "largest_force_eV_per_A": 0.06}, "notes_on_the_results": {"warnings": ["The calculated cell of In differs in shape from its measured one by over 5%, so the fit and the strains may not be the real crystal's."]}, "run_times": ["structure search with the learned potential PET-MAD and D3 (73 atoms): 98 s on 16 vCPUs (Intel Xeon).", "r²SCAN+rVV10 relaxation of a slab in our DFT code, 5 runs (25 to 73 atoms): 31 to 808 s each on 16 vCPUs (AMD EPYC).", "r²SCAN+rVV10 single point of a slab in our DFT code, 5 runs (25 to 73 atoms): 38 to 385 s each on 16 vCPUs (AMD EPYC, Intel Xeon)."]}